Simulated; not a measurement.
{"material": "amorphous Si₆₆Al₁₈La₁₆ oxynitride with 59% N", "family": "silicate glasses and oxynitrides", "design": {"base": "Si", "second": "La", "second_percent": 16, "third": "Al", "third_percent": 18, "fourth": null, "fourth_percent": 0, "nitrogen": 59}, "nominal_atomic_percent": {"Al": 7.46, "La": 6.63, "N": 34.55, "O": 24.01, "Si": 27.35}, "method": "The learned potential PET-MAD-S 1.6 cooled 6 melts of about 98 atoms (starting temperature 3700 to 4200 K) at 82 to 92 K/ps, with its pressure corrected to DFT's, to 45% of their starting temperature, and then to 300 K in a few ps. r²SCAN+rVV10 then relaxed each glass's atoms and volume at 0 K. Springs kept the hot anions from pairing. So fast a quench leaves more disorder than a real glass has, and the composition may really crystallise or unmix. VASP then calculated the cells in r²SCAN+rVV10 at one k-point, without spin. A cell counts as relaxed if no force is over 0.15 eV/Å. A learned potential proposes how the ions follow a strain or a field, and directions in which it slides are pinned. That can leave one cell's modulus a fifth too high. The moduli are Voigt's averages, an upper bound. Neighbours are counted within 1.32 times the cation's usual distance to its three nearest anions, and their means are over the cations. The mean bond length averages each kind of bond's median. The formation energy is from the elements' crystals and molecules, whose runs had their own cutoff and k-meshes, with no correction. ε∞ and the Born charges are plain r²SCAN's. The spectrum is VASP's r²SCAN+U, with a U of 3 eV on La's 4f shell, in Dudarev's form. It is of independent electrons on a 2×2×2 mesh, with the empty bands raised by HSE06's shift from r²SCAN+U's levels. Tauc's line is fitted where α is 30,000 to 200,000 per cm, and no gap is given where it ends well below the cells' lowest transitions. The index is at 633 nm, from ε∞ in a finite field, with that spectrum's dispersion.", "check_against_measurements": {"summary": "Against measurements on dense films and bulk glasses of oxides and oxynitrides, this method's mean error, and its root-mean-square error in a change, were: density 1% low and 5% (45 cases); Young's modulus 18% low and 21% (29 cases); index 1% high and 3% (34 cases); dielectric constant κ 3% low and 37% (76 cases); Tauc gap 13% low and 23% (31 cases, and 1 with no value). Over amorphous materials of all sorts, they were 1% high and 2% for 50 bond lengths, and 1% high and 13% for 53 coordination numbers. No formation energy or thermal conductivity was compared. Those cases had no U on La, so the Tauc gap and the index with it haven't been compared with measurements.", "properties": {"density": {"bar": "met", "least_change_taken_as_resolved": "12%"}, "Young's modulus": {"bar": "missed, with an error in a change of 21% (23% among films), against a bar of 11% and 64% for predicting no change", "least_change_taken_as_resolved": "26%"}, "refractive index": {"bar": "missed, with an error in a change of 4.1% among films, against a bar of 3.5% and 19% for predicting no change", "least_change_taken_as_resolved": "7%"}, "dielectric constant κ": {"bar": "missed, with an error in a change of 37% (45% among films), against a bar of 15% and 90% for predicting no change", "least_change_taken_as_resolved": "45%"}, "Tauc gap": {"bar": "missed, with an error in a change of 23%, against a bar of 9% and 39% for predicting no change", "least_change_taken_as_resolved": "26%"}, "mean bond length": {"bar": "missed, with an error in a change of 2.7% among films, against a bar of 2% and 22% for predicting no change", "least_change_taken_as_resolved": "4%"}, "mean coordination number": {"bar": "missed, with an error in a change of 13% (15% among films), against a bar of 10% and 69% for predicting no change", "least_change_taken_as_resolved": "17%"}}}, "density_g_per_cm3": {"mean": 3.683, "standard_error": 0.041, "cells": 6}, "youngs_modulus_gpa": {"mean": 150.205, "standard_error": 10.088, "cells": 6}, "refractive_index": {"mean": 1.944, "standard_error": 0.015, "cells": 4}, "static_dielectric_constant": {"mean": 10.529, "standard_error": 0.61, "cells": 4}, "tauc_gap_ev": {"mean": 4.399, "standard_error": 0.034, "cells": 4}, "mean_coordination": {"mean": 4.539, "standard_error": 0.051, "cells": 6}, "mean_bond_length_angstrom": {"mean": 1.955, "standard_error": 0.011, "cells": 6}, "formation_energy_ev_per_atom": {"mean": -1.991, "standard_error": 0.008, "cells": 6}, "reuss_lower_bound_on_youngs_modulus_gpa": 141.711, "neighbours": {"Al": {"N": {"number": 2.591, "median_distance_angstrom": 1.877}, "O": {"number": 1.682, "median_distance_angstrom": 1.803}}, "La": {"N": {"number": 4.05, "median_distance_angstrom": 2.642}, "O": {"number": 3.0, "median_distance_angstrom": 2.546}}, "N": {"Al": {"number": 0.559, "median_distance_angstrom": 1.877}, "La": {"number": 0.794, "median_distance_angstrom": 2.642}, "Si": {"number": 2.147, "median_distance_angstrom": 1.725}}, "O": {"Al": {"number": 0.521, "median_distance_angstrom": 1.803}, "La": {"number": 0.845, "median_distance_angstrom": 2.546}, "Si": {"number": 1.437, "median_distance_angstrom": 1.655}}, "Si": {"N": {"number": 2.72, "median_distance_angstrom": 1.725}, "O": {"number": 1.267, "median_distance_angstrom": 1.655}}}, "spectrum": {"note": "Near and below the gap it includes the defect states that so fast a quench leaves.", "photon_energy_ev": [3.4, 3.9, 4.4, 4.9, 5.4, 5.9, 6.4, 6.9, 7.4], "epsilon_2": [0.0, 0.001, 0.032, 0.17, 0.471, 0.951, 1.417, 2.139, 2.709]}, "notes_on_the_results": {"remarks": ["HSE06's highest filled and lowest empty levels at Γ, which may be a defect's, lie 3.89, 4.29, 3.89, 4.26 eV apart in the cells. It puts the six levels on each side of the gap 0.94 eV further apart, on average, than r²SCAN+U does.", "Tauc's line is fitted to the cells' mean r²SCAN+U spectrum of independent electrons, raised by that much, where α is 30,000 to 200,000 cm⁻¹. α first reaches 10,000 cm⁻¹ at 4.70 eV and 100,000 cm⁻¹ at 5.75 eV.", "The cells' own indices are 1.918, 1.919, 1.962, 1.978, and those cells' mean density is 3.682 g/cm³."]}, "run_times": ["melt and quench on the learned potential PET-MAD-S 1.6 (with VASP's single points, to correct its pressure), 6 runs (94 to 101 atoms): 7,857 to 9,629 s each on 4 vCPUs (AMD EPYC).", "r²SCAN+rVV10 relaxation in VASP, 6 runs (94 to 101 atoms): 279 to 1,200 s each on 16 vCPUs (AMD EPYC, Intel Xeon).", "r²SCAN response to a field in VASP, 4 runs (94 to 99 atoms): 1,143 to 1,733 s each on 16 vCPUs (AMD EPYC).", "r²SCAN+rVV10 force constants in VASP, 4 runs (94 to 99 atoms): 530 to 850 s each on 16 vCPUs (AMD EPYC).", "r²SCAN+rVV10 elastic constants in VASP, 6 runs (94 to 101 atoms): 706 to 1,287 s each on 16 vCPUs (AMD EPYC, Intel Xeon).", "HSE06 levels in VASP, 4 runs (94 to 99 atoms): 148 to 177 s each on 16 vCPUs (AMD EPYC, Intel Xeon).", "r²SCAN+U levels in VASP, 4 runs (94 to 99 atoms): 139 to 204 s each on 4 vCPUs (AMD EPYC).", "r²SCAN+U optical spectrum in VASP, 4 runs (94 to 99 atoms): 506 to 809 s each on 16 vCPUs (AMD EPYC, Intel Xeon)."]}